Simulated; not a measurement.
{"material": "amorphous HfAl₂O₅", "defect": "O vacancy", "method": "These results are calculated by density functional theory, in the hybrid HSE06 unless a key names another functional. The film is modelled by 6 periodic cells, with no surface, which were chosen from 8 for a low energy and a wide gap. First the learned potential PET-MAD-S 1.6 quenched them from the melt at about 70 K/ps, with springs to keep hot anions from pairing. r²SCAN then aged each by keeping whichever of over 100 local disturbances lowered it, and r²SCAN+rVV10 relaxed it to zero stress. Plain r²SCAN then relaxed its atoms once more. Each site is a random O atom of a cell. The film only relaxes about the defect, and isn't melted or annealed with it. The search can move the defect by a bond or more, and to another place at each charge. Our plane-wave PAW DFT code relaxed each charge at fixed volume and spin, first in r²SCAN (500 eV) from distorted starts and from the neighbouring charges' structures, and then in HSE06 (450 eV) from the best of those, at the k-point (¼, ¼, ¼), with Γ too for the band edges. Spin–orbit coupling and zero-point motion are left out. Charged cells have Kumagai and Oba's correction, and vertical levels that of Gake et al., both in our own code, with the film's dielectric constants from perturbation theory in r²SCAN, at Γ in one to three of its cells.", "known_error": "In our tests, mostly on vacancies, H and main-group guests in oxides and nitrides, a site's thermodynamic level in HSE06 moved by 0.05 eV in VASP at the same structures (root mean square), by 0.2 in a cell four times as large, and by 0.2 with 60% more starts, which moved a mean of six sites by 0.1. Most hardly moved, and a few by 1 eV or more. Those starts moved HSE06's vertical levels by 0.4 eV, and formation energies in both HSE06 and r²SCAN by 0.2, apart from two sites in Si₃N₄. Where we compared them, HSE06's gaps of such cells lay from about 1.5 eV under measured ones (SiO₂ and AlN) to about 1 over (Nb₂O₅), so whether a level near an edge is in a real film's gap isn't settled.", "check_against_measurements": "In HSE06, eleven vertical levels in amorphous oxides were 0.9 eV from measured absorption, photoemission and detrapping energies (root mean square), which misses our bar of 0.6, though an absorption also has the attraction that these leave out. The error in a change was 1.2 eV, against 2.1 for predicting none. HSE06's thermodynamic levels in two silicate glasses failed against redox potentials in melts: under 80% of pairs were in order, and changes were worse than predicting none. A melt compensates each charge and these cells don't, and the errors follow the defect's charge, by about 1 eV for each unit.", "definitions": "A level is the Fermi level at which two relaxed charges are equal in energy, whatever barrier lies between them. A vertical level keeps the atoms of its first charge, and has no attraction between electron and hole. Each method's edges are its own highest filled and lowest empty levels of the same cell with nothing added. They can be tail states, and they and the film's own traps can lie on the miscoordinated atoms that a fast quench leaves. U is the level at which a charge gains an electron less that at which it loses one. It is given only at sites where every carrier is on or beside the defect, so its mean needn't be the difference of the mean levels. A carrier counts as spread if under about half of it lies in a sphere of 15 atoms' volume. So small a cell can't hold a shallow, hydrogen-like state. A state with no unpaired electron is spin-restricted. Each method has its own state of each charge, which is the lowest that it found, except that one with a spread carrier has to be 0.7 eV lower to count, and one with a carrier trapped elsewhere 0.5 eV. Charges that weren't tried can be lower, as the film itself can trap further carriers. A bond is any contact within 0.45 Å of the covalent radii's sum that no third atom bridges at over 80°. Formation energies have the Fermi level at the method's own valence edge, and exchange atoms with O₂ molecules. They leave out what the glass itself gained, where undoing the defect shows a gain. That as first relaxed is of the vacancy where it was made, with no search.", "charges_tried": ["+2", "+1", "0", "−1", "−2"], "sites": 12, "levels": [{"charges": "+2/+1", "above_valence_edge_in_hse06_ev": {"mean": 4.35, "standard_deviation": 0.51, "sites": 12}, "below_conduction_edge_in_hse06_ev": {"mean": 1.38, "standard_deviation": 0.45, "sites": 12}, "above_valence_edge_by_site_in_hse06_ev": [4.31, 4.92, 4.55, 4.17, 3.58, 4.78, 4.94, 5.13, 3.88, 3.77, 4.26, 3.9], "above_valence_edge_where_all_carriers_are_on_or_beside_the_defect_in_hse06_ev": {"mean": 4.29, "standard_deviation": 0.5, "sites": 11}, "above_valence_edge_in_r2scan_ev": {"mean": 3.47, "standard_deviation": 0.51, "sites": 12}, "notes_on_hse06": ["At 1 of the 12 sites a carrier lies mainly on the film's atoms beyond the defect's first neighbours at charge +1, in a trap that the film has anyway or that the defect made, or the defect has moved."]}, {"charges": "+1/0", "above_valence_edge_in_hse06_ev": {"mean": 4.18, "standard_deviation": 0.37, "sites": 12}, "below_conduction_edge_in_hse06_ev": {"mean": 1.55, "standard_deviation": 0.29, "sites": 12}, "above_valence_edge_by_site_in_hse06_ev": [4.23, 4.05, 4.38, 3.93, 4.01, 3.77, 5.04, 4.25, 4.62, 3.68, 4.22, 3.99], "above_valence_edge_where_all_carriers_are_on_or_beside_the_defect_in_hse06_ev": {"mean": 4.1, "standard_deviation": 0.27, "sites": 11}, "above_valence_edge_in_r2scan_ev": {"mean": 3.39, "standard_deviation": 0.36, "sites": 12}, "notes_on_hse06": ["At 1 of the 12 sites a carrier lies mainly on the film's atoms beyond the defect's first neighbours at charge +1, in a trap that the film has anyway or that the defect made, or the defect has moved."]}, {"charges": "0/−1", "above_valence_edge_in_hse06_ev": {"mean": 5.16, "standard_deviation": 0.31, "sites": 12}, "below_conduction_edge_in_hse06_ev": {"mean": 0.57, "standard_deviation": 0.31, "sites": 12}, "above_valence_edge_by_site_in_hse06_ev": [5.11, 5.27, 4.7, 4.88, 5.38, 4.88, 5.17, 5.27, 5.08, 5.27, 5.92, 4.97], "above_valence_edge_where_all_carriers_are_on_or_beside_the_defect_in_hse06_ev": {"mean": 5.25, "standard_deviation": 0.34, "sites": 8}, "above_valence_edge_in_r2scan_ev": {"mean": 4.33, "standard_deviation": 0.3, "sites": 12}, "notes_on_hse06": ["At 4 of the 12 sites a carrier lies mainly on the film's atoms beyond the defect's first neighbours at charge −1, in a trap that the film has anyway or that the defect made, or the defect has moved.", "At 1 of the 12 sites it lies above the conduction edge, so charge −1 is at best metastable."]}, {"charges": "−1/−2", "above_valence_edge_in_hse06_ev": {"mean": 5.3, "standard_deviation": 0.34, "sites": 12}, "below_conduction_edge_in_hse06_ev": {"mean": 0.43, "standard_deviation": 0.31, "sites": 12}, "above_valence_edge_by_site_in_hse06_ev": [4.75, 5.81, 5.35, 5.27, 5.22, 5.2, 5.75, 5.76, 5.41, 4.89, 5.27, 4.96], "above_valence_edge_where_all_carriers_are_on_or_beside_the_defect_in_hse06_ev": {"mean": 5.38, "standard_deviation": 0.39, "sites": 6}, "above_valence_edge_in_r2scan_ev": {"mean": 4.43, "standard_deviation": 0.36, "sites": 12}, "notes_on_hse06": ["At 3 of the 12 sites a carrier lies mainly on the film's atoms beyond the defect's first neighbours at charge −1 and −2, in a trap that the film has anyway or that the defect made, or the defect has moved.", "At 2 of the 12 sites a carrier lies mainly on the film's atoms beyond the defect's first neighbours at charge −2, in a trap that the film has anyway or that the defect made, or the defect has moved.", "At 1 of the 12 sites a carrier lies mainly on the film's atoms beyond the defect's first neighbours at charge −1, in a trap that the film has anyway or that the defect made, or the defect has moved."]}, {"charges": "+2/0", "above_valence_edge_in_hse06_ev": {"mean": 4.26, "standard_deviation": 0.36, "sites": 12}, "below_conduction_edge_in_hse06_ev": {"mean": 1.47, "standard_deviation": 0.27, "sites": 12}, "above_valence_edge_by_site_in_hse06_ev": [4.27, 4.49, 4.46, 4.05, 3.79, 4.28, 4.99, 4.69, 4.25, 3.73, 4.24, 3.94], "above_valence_edge_in_r2scan_ev": {"mean": 3.43, "standard_deviation": 0.37, "sites": 12}}, {"charges": "0/−2", "above_valence_edge_in_hse06_ev": {"mean": 5.23, "standard_deviation": 0.24, "sites": 12}, "below_conduction_edge_in_hse06_ev": {"mean": 0.5, "standard_deviation": 0.22, "sites": 12}, "above_valence_edge_by_site_in_hse06_ev": [4.93, 5.54, 5.03, 5.08, 5.3, 5.04, 5.46, 5.52, 5.25, 5.08, 5.59, 4.97], "above_valence_edge_where_all_carriers_are_on_or_beside_the_defect_in_hse06_ev": {"mean": 5.23, "standard_deviation": 0.24, "sites": 7}, "above_valence_edge_in_r2scan_ev": {"mean": 4.38, "standard_deviation": 0.24, "sites": 12}, "notes_on_hse06": ["At 5 of the 12 sites a carrier lies mainly on the film's atoms beyond the defect's first neighbours at charge −2, in a trap that the film has anyway or that the defect made, or the defect has moved."]}], "vertical_levels": [{"from_charge": "+2", "to_charge": "+1", "above_valence_edge_in_hse06_ev": {"mean": 5.4, "standard_deviation": 0.28, "sites": 7}, "below_conduction_edge_in_hse06_ev": {"mean": 0.28, "standard_deviation": 0.24, "sites": 7}, "above_valence_edge_by_site_in_hse06_ev": [5.82, null, null, 5.53, 5.19, null, null, null, 5.13, 5.14, 5.7, 5.29], "notes_on_hse06": ["At 5 of the 12 sites there is no value, as a carrier lay away from the defect, the orbital nearest the gap wasn't the defect's, the changed state wasn't found on it, or a calculation failed. The mean leaves such sites out."]}, {"from_charge": "+1", "to_charge": "+2", "above_valence_edge_in_hse06_ev": {"mean": 2.32, "standard_deviation": 0.4, "sites": 11}, "below_conduction_edge_in_hse06_ev": {"mean": 3.38, "standard_deviation": 0.38, "sites": 11}, "above_valence_edge_by_site_in_hse06_ev": [2.43, 2.06, 2.7, 2.33, 1.61, 2.33, null, 3.0, 2.56, 2.24, 2.55, 1.76], "notes_on_hse06": ["At 1 of the 12 sites there is no value, as a carrier lay away from the defect, the orbital nearest the gap wasn't the defect's, the changed state wasn't found on it, or a calculation failed. The mean leaves such sites out."]}, {"from_charge": "+1", "to_charge": "0", "above_valence_edge_in_hse06_ev": {"mean": 5.34, "standard_deviation": 0.25, "sites": 10}, "below_conduction_edge_in_hse06_ev": {"mean": 0.37, "standard_deviation": 0.27, "sites": 10}, "above_valence_edge_by_site_in_hse06_ev": [5.39, 5.08, null, 5.36, 4.97, 5.35, null, 5.66, 5.6, 5.04, 5.65, 5.26], "notes_on_hse06": ["At 2 of the 12 sites there is no value, as a carrier lay away from the defect, the orbital nearest the gap wasn't the defect's, the changed state wasn't found on it, or a calculation failed. The mean leaves such sites out."]}, {"from_charge": "0", "to_charge": "+1", "above_valence_edge_in_hse06_ev": {"mean": 2.44, "standard_deviation": 0.53, "sites": 12}, "below_conduction_edge_in_hse06_ev": {"mean": 3.29, "standard_deviation": 0.5, "sites": 12}, "above_valence_edge_by_site_in_hse06_ev": [3.01, 2.97, 2.3, 2.23, 2.92, 1.93, 2.29, 1.87, 3.41, 1.78, 1.99, 2.55]}, {"from_charge": "0", "to_charge": "−1", "above_valence_edge_in_hse06_ev": {"mean": 6.34, "standard_deviation": 0.05, "sites": 4}, "below_conduction_edge_in_hse06_ev": {"mean": -0.46, "standard_deviation": 0.13, "sites": 4}, "above_valence_edge_by_site_in_hse06_ev": [6.27, 6.36, null, null, 6.34, null, null, 6.37, null, null, null, null], "notes_on_hse06": ["At 4 of the 12 sites it lies within the conduction band.", "At 8 of the 12 sites there is no value, as a carrier lay away from the defect, the orbital nearest the gap wasn't the defect's, the changed state wasn't found on it, or a calculation failed. The mean leaves such sites out."]}, {"from_charge": "−1", "to_charge": "0", "above_valence_edge_in_hse06_ev": {"mean": 4.09, "standard_deviation": 0.35, "sites": 8}, "below_conduction_edge_in_hse06_ev": {"mean": 1.69, "standard_deviation": 0.37, "sites": 8}, "above_valence_edge_by_site_in_hse06_ev": [3.76, 4.32, 3.74, null, 4.33, null, null, 4.05, 3.9, 3.88, 4.74, null], "notes_on_hse06": ["At 4 of the 12 sites there is no value, as a carrier lay away from the defect, the orbital nearest the gap wasn't the defect's, the changed state wasn't found on it, or a calculation failed. The mean leaves such sites out."]}, {"from_charge": "−1", "to_charge": "−2", "above_valence_edge_in_hse06_ev": {"mean": 6.45, "standard_deviation": 0.27, "sites": 5}, "below_conduction_edge_in_hse06_ev": {"mean": -0.61, "standard_deviation": 0.19, "sites": 5}, "above_valence_edge_by_site_in_hse06_ev": [6.58, 6.58, 6.11, null, null, null, null, 6.76, 6.21, null, null, null], "notes_on_hse06": ["At 5 of the 12 sites it lies within the conduction band.", "At 7 of the 12 sites there is no value, as a carrier lay away from the defect, the orbital nearest the gap wasn't the defect's, the changed state wasn't found on it, or a calculation failed. The mean leaves such sites out."]}, {"from_charge": "−2", "to_charge": "−1", "above_valence_edge_in_hse06_ev": {"mean": 4.15, "standard_deviation": 0.65, "sites": 7}, "below_conduction_edge_in_hse06_ev": {"mean": 1.63, "standard_deviation": 0.6, "sites": 7}, "above_valence_edge_by_site_in_hse06_ev": [3.63, 4.96, 4.55, null, 3.64, 3.22, null, 4.5, 4.55, null, null, null], "notes_on_hse06": ["At 5 of the 12 sites there is no value, as a carrier lay away from the defect, the orbital nearest the gap wasn't the defect's, the changed state wasn't found on it, or a calculation failed. The mean leaves such sites out."]}], "u_by_charge_in_hse06_ev": {"+1": {"mean": -0.19, "standard_deviation": 0.55, "sites": 11}, "0": {"mean": 1.07, "standard_deviation": 0.5, "sites": 8}, "−1": {"mean": 0.25, "standard_deviation": 0.41, "sites": 6}}, "neutral_formation_energy_as_first_relaxed_in_hse06_ev": {"mean": 6.27, "standard_deviation": 0.25, "sites": 12}, "neutral_formation_energy_as_first_relaxed_in_r2scan_ev": {"mean": 6.55, "standard_deviation": 0.27, "sites": 12}, "states_in_hse06": [{"charge": "+2", "sites_where_it_is_the_lowest_of_the_charges_tried_somewhere_in_the_gap": 12, "sites_by_unpaired_electrons": {"0": 12}, "formation_energy_in_hse06_ev": {"mean": -2.35, "standard_deviation": 0.82, "sites": 12}, "formation_energy_in_r2scan_ev": {"mean": -0.41, "standard_deviation": 0.8, "sites": 12}}, {"charge": "+1", "sites_by_where_its_carriers_lie": {"on or beside the defect": 11, "some trapped elsewhere in the film": 1}, "sites_where_it_is_the_lowest_of_the_charges_tried_somewhere_in_the_gap": 4, "sites_by_unpaired_electrons": {"1": 12}, "sites_by_element_with_most_spin": {"Hf": 8, "Al": 4}, "formation_energy_in_hse06_ev": {"mean": 2.0, "standard_deviation": 0.47, "sites": 12}, "formation_energy_in_r2scan_ev": {"mean": 3.06, "standard_deviation": 0.44, "sites": 12}}, {"charge": "0", "sites_by_where_its_carriers_lie": {"on or beside the defect": 12}, "sites_where_it_is_the_lowest_of_the_charges_tried_somewhere_in_the_gap": 12, "sites_by_unpaired_electrons": {"0": 12}, "formation_energy_in_hse06_ev": {"mean": 6.18, "standard_deviation": 0.19, "sites": 12}, "formation_energy_in_r2scan_ev": {"mean": 6.45, "standard_deviation": 0.2, "sites": 12}}, {"charge": "−1", "sites_by_where_its_carriers_lie": {"on or beside the defect": 8, "some trapped elsewhere in the film": 4}, "sites_where_it_is_the_lowest_of_the_charges_tried_somewhere_in_the_gap": 7, "sites_by_unpaired_electrons": {"1": 12}, "sites_by_element_with_most_spin": {"Hf": 12}, "formation_energy_in_hse06_ev": {"mean": 11.34, "standard_deviation": 0.31, "sites": 12}, "formation_energy_in_r2scan_ev": {"mean": 10.77, "standard_deviation": 0.34, "sites": 12}}, {"charge": "−2", "sites_by_where_its_carriers_lie": {"on or beside the defect": 7, "some trapped elsewhere in the film": 5}, "sites_where_it_is_the_lowest_of_the_charges_tried_somewhere_in_the_gap": 12, "sites_by_unpaired_electrons": {"0": 12}, "formation_energy_in_hse06_ev": {"mean": 16.64, "standard_deviation": 0.41, "sites": 12}, "formation_energy_in_r2scan_ev": {"mean": 15.21, "standard_deviation": 0.42, "sites": 12}}], "film": {"cells": 6, "atoms_in_a_cell": {"Al": 28, "Hf": 14, "O": 70}, "atoms_of_all_its_cells_by_number_of_bonds_in_r2scan": {"Al": {"4": 67, "5": 84, "6": 17}, "Hf": {"5": 4, "6": 35, "7": 39, "8": 6}, "O": {"2": 12, "3": 315, "4": 93}}, "density_in_r2scan_rvv10_g_per_cm3": 5.79, "static_dielectric_constant_in_r2scan": 13.41, "electronic_dielectric_constant_in_r2scan": 3.41, "gap_in_hse06_ev": 5.73, "gap_in_r2scan_ev": 4.59, "cells_found_to_trap_one_hole_stably_with_nothing_added_in_hse06": "6 of 6", "level_of_that_hole_above_valence_edge_in_hse06_ev": {"mean": 0.83, "standard_deviation": 0.22, "sites": 6}, "cells_found_to_trap_one_electron_stably_with_nothing_added_in_hse06": "6 of 6", "level_of_that_electron_above_valence_edge_in_hse06_ev": {"mean": 5.22, "standard_deviation": 0.3, "sites": 6}}, "run_times": ["a batch of r²SCAN relaxations in our DFT code, 344 runs (111 to 112 atoms): 14 to 1,850 s each on 16 vCPUs (AMD EPYC, Intel Xeon).", "a batch of r²SCAN single points in our DFT code, 6 runs (112 atoms): 10 to 14 s each on 16 vCPUs (AMD EPYC).", "a batch of HSE06 relaxations in our DFT code, 82 runs (2 to 112 atoms): 22 to 2,778 s each on 16 vCPUs (AMD EPYC, Intel Xeon).", "a batch of HSE06 single points in our DFT code, 18 runs (111 to 112 atoms): 27 to 1,285 s each on 16 vCPUs (AMD EPYC)."]}